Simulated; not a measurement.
{"formula": "CdZnO2", "space_group": "Cmc2_1", "property": "refractive index and optical absorption", "method": {"name": "r²SCAN by independent particles, moved to HSE06's gap, without excitons, local fields, phonons or spin–orbit coupling", "program": "dft", "known_error": "In our tests on 54 crystals with direct gaps over 1.2 eV, it missed the refractive index measured below the gap by 3% on average, while Abbe numbers were about a quarter too high, and absorption near the edge was often only half the measured."}, "notes": ["The onsets share the error of HSE06's gap. In our tests on 31 oxides and halides of Zn, Cd, Ga, In, Ge, Sn or Sb, HSE06's gap was nearly always narrower than the measured one, by 0.55 eV on average.", "The remaining notes are on the crystal's structure and ground state.", "The gap of an oxide of Zn, Cd, In or tetravalent Sn in r²SCAN is often half the real one."], "caution": "Some of these results are doubtful; see the notes after them.", "values": {"refractive_index_at_long_wavelengths": 2.21, "electronic_permittivity": 4.9, "refractive_index_at_589_nm": 2.28, "refractive_index_at_589_nm_by_polarisation": {"along a": 2.23, "along b": 2.23, "along c": 2.38}, "birefringence_at_long_wavelengths": 0.031, "birefringence_at_589_nm": 0.156, "abbe_number": null, "onset_of_direct_absorption_at_1_per_μm_eV": 1.43, "onset_above_band_gap_eV": 0.09, "onset_of_direct_absorption_at_10_per_μm_eV": 2.38, "direct_absorption_at_589_nm_per_μm": 8.7, "efficiency_of_an_ideal_solar_cell_0.5_μm_thick_by_direct_absorption_percent": 30.4}, "structure": {"cell": {"a": 3.14, "b": 12.606, "c": 5.212}, "sites": [["Cd", "4a", 0, 0.0574, 0], ["Zn", "4a", 0, 0.3102, 0.0105], ["O", "4a", 0, 0.1972, 0.7433], ["O", "4a", 0, 0.4431, 0.8145]], "relaxed_in": "r²SCAN", "starting_structure": "a calculated one from the Alexandria database"}, "ground_state": {"method": "r²SCAN", "program": "dft", "energy_above_hull_meV_per_atom": 70, "magnetic_order": "none"}, "notes_on_the_results": {"notes": ["Every transition is moved up by 0.93 eV, which makes the least direct gap 1.39 eV, as in HSE06. The band gap in HSE06 is 1.35 eV, and without phonons nothing is absorbed between the two.", "The transition across r²SCAN's least direct gap, at Γ, is allowed: its Kane energy 2|p|²/m is 2.96 eV, as a mean over polarisations (3.6 along a, 5.3 along b and 0.00 along c). That is summed over the 3 transitions within about 0.03 eV of the lowest.", "Some polarisation reaches 1 per μm at 1.42 eV, and at 1.68 eV all of them do, a spread of 0.27 eV. By axis, it is first reached at 1.42 eV along a, 1.43 eV along b and 1.68 eV along c.", "Light of 589 nm lies above the direct gap, so the index there is the real part of a complex one, which we haven't tested and which can change fast with the wavelength. The mean index doesn't rise from 656 nm to 486, where it is 2.36 and 2.18, so it has no Abbe number.", "Sunlight (AM1.5G) offers 34.8 mA/cm² above the band gap of 1.35 eV, of which a film 500 nm thick on a mirror, with no reflection at its front, absorbs 31.5. With only the radiative loss of a perfect absorber with that gap, a film's efficiency would be 30.4%. That is as uncertain as the absorption near the edge.", "The shift exceeds the gap that it corrects, so the strength of the absorption near the edge is uncertain.", "The remaining notes are on the crystal's structure and ground state.", "Another structure of this formula, one from Alexandria in space group Pna2_1, lies 29 meV per atom below the crystal."]}, "run_times": {"this_property": ["HSE06 single point with band energies (8 atoms, 162 k-points, bands at 3 k-points): 19 s on 16 vCPUs (AMD EPYC).", "r²SCAN single point with independent-particle optics (8 atoms, 360 k-points, 180-point k-mesh for the optics, 68 bands, k·p interpolation between the k-points): 35 s on 4 vCPUs (AMD EPYC).", "r²SCAN single point with independent-particle optics (8 atoms, 360 k-points, 1 k-point for the optics, 10 empty bands): 24 s on 4 vCPUs (AMD EPYC).", "Together these used 9.0 vCPU-minutes."]}}